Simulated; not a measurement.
{"formula": "CsTlSiTeSe2", "space_group": "C2/m", "property": "electric field gradients and quadrupole couplings", "method": {"name": "r²SCAN+rVV10", "program": "dft", "known_error": "In our tests on 74 crystals, 83 quadrupole couplings of various elements lay typically 10% from the measured ones, and within 25% four times in five, though small ones can be far off."}, "notes": ["The gradients are for atoms at rest. Vzz is the tensor's principal value of largest size. A coupling is the size of eQVzz/h, for the isotope's tabulated quadrupole moment Q (Stone, IAEA, INDC(NDS)-0833, 2021). A site's number counts its element's sites in the structure's order.", "Spin–orbit coupling is left out, which can move the gradients at and beside Tl and Te. In our tests it moved some heavy elements' by next to nothing, and Bi's in Bi₂Se₃ by over half.", "We haven't compared a gradient at Tl with measurement, so the known error doesn't cover it.", "The remaining notes are on the crystal's structure and ground state.", "The gap in r²SCAN+rVV10 is typically 20 to 30% too narrow, by our tests."], "caution": "Some of these results are doubtful; see the notes after them.", "values": {"sites": {"Cs": {"Vzz_1e21_V_per_m2": 3.95, "asymmetry": 0.67, "Vzz_axis": "at 56° to its shortest bond (to Se)", "isotope": "133Cs", "quadrupole_coupling_size_MHz": 0.327, "highest_NQR_line_MHz": 0.067}, "Tl": {"Vzz_1e21_V_per_m2": 17.5, "asymmetry": 0.9}, "Si": {"Vzz_1e21_V_per_m2": 2.21, "asymmetry": 0.91}, "Te": {"Vzz_1e21_V_per_m2": -44.3, "asymmetry": 0.72}, "Se1": {"Vzz_1e21_V_per_m2": 25.0, "asymmetry": 0.08}, "Se2": {"Vzz_1e21_V_per_m2": 27.8, "asymmetry": 0.3}}}, "structure": {"cell": {"a": 13.626, "b": 7.367, "c": 9.941, "beta": 123.56}, "sites": [["Cs", "4i", 0.1892, 0, 0.8226], ["Tl", "4i", 0.3951, 0, 0.6039], ["Si", "4i", 0.1261, 0, 0.1987], ["Te", "4g", 0, 0.2539, 0], ["Se", "4i", 0.1233, 0, 0.4207], ["Se", "4i", 0.3087, 0, 0.251]], "relaxed_in": "r²SCAN+rVV10", "starting_structure": "a calculated one from the Open Quantum Materials Database"}, "ground_state": {"method": "r²SCAN+rVV10", "program": "dft", "energy_above_hull_meV_per_atom": 35, "magnetic_order": "none"}, "notes_on_the_results": {"notes": ["Where the asymmetry is near 1, Vzz's sign and axis say little."]}, "run_times": {"this_property": ["r²SCAN+rVV10 single point with electric field gradients (12 atoms, 100 k-points): 7 s on 16 vCPUs (AMD EPYC)."]}}